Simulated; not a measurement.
{"formula": "CaYCuTe3", "space_group": "P2_1/m", "property": "spin–orbit splittings at the band edges", "method": {"name": "r²SCAN with spin–orbit coupling", "program": "dft", "known_error": "In our tests on 11 semiconductors with no atom heavier than tellurium, r²SCAN's split-off energies were typically 5% under the measured ones (in Carrier and Wei, arXiv:cond-mat/0403409), while its gaps are usually too narrow, and its spin splittings have had only one test against measurement (Sakano et al., arXiv:1205.3005)."}, "notes": ["The bands, and so the gap, were made self-consistent with spin–orbit coupling, with no atom moved.", "The crystal has an inversion, which with time reversal keeps every level twofold, so no band's spins are split.", "Coordinates of k are in the reciprocal axes of the conventional cell.", "The remaining notes are on the crystal's structure and ground state.", "r²SCAN+rVV10 puts Cu's and Ag's filled d levels too high, so such a compound's gap is typically 0.6 to 1.1 eV too narrow, and can close."], "caution": "Some of these results are doubtful; see the notes after them.", "values": {"r²SCAN_gap_without_the_coupling_eV": 0.61, "r²SCAN_gap_with_the_coupling_eV": 0.51, "valence_top_at": "Γ", "conduction_bottom_at": "zone-boundary point k = (0, 0, 0.5)", "valence_spin_splitting_meV": 0, "valence_spin_splitting_coefficient_α_eV_Å": 0, "conduction_spin_splitting_meV": 0, "conduction_spin_splitting_coefficient_α_eV_Å": 0}, "structure": {"cell": {"a": 8.533, "b": 4.222, "c": 9.896, "beta": 102.46}, "sites": [["Ca", "2e", 0.1953, 0.25, 0.2737], ["Y", "2e", 0.6775, 0.25, 0.1677], ["Cu", "2e", 0.073, 0.25, 0.579], ["Te", "2e", 0.0748, 0.25, 0.8493], ["Te", "2e", 0.5844, 0.25, 0.8435], ["Te", "2e", 0.7567, 0.25, 0.4793]], "relaxed_in": "r²SCAN+rVV10", "starting_structure": "a calculated one from the Alexandria database"}, "ground_state": {"method": "r²SCAN+rVV10", "program": "dft", "energy_above_hull_meV_per_atom": 18, "magnetic_order": "none"}, "notes_on_the_results": {"notes": ["Without the coupling, the valence edge at Γ has three levels within 539 meV. With it, the second pair of levels there lies 266 meV lower than the first, and the third 699 meV lower. The closest fit to one threefold level has a split-off energy of 408 meV. That doesn't count as a value, since levels so far apart may be unrelated, and fit by chance.", "Without the coupling, the conduction edge isn't a threefold level that lies clear of the other bands, so it gets no split-off energy."]}, "run_times": {"this_property": ["r²SCAN single point, 2 runs (12 atoms): 14 s (30 k-points) and 27 s (120 k-points) on 4 vCPUs (AMD EPYC).", "r²SCAN single point with band energies (12 atoms, 72 k-points, bands at 120 k-points): 20 s on 16 vCPUs (AMD EPYC).", "r²SCAN single point with band energies (12 atoms, 72 k-points, bands at 11 k-points): 25 s on 4 vCPUs (AMD EPYC).", "r²SCAN+SOC single point with band energies (12 atoms, 48 k-points, with a search for the band edges over many further k-points): 24 s on 16 vCPUs (AMD EPYC).", "Together these used 16 vCPU-minutes."]}}